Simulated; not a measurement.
{"film": "amorphous In–Ga–Zn oxide (In:Ga:Zn = 3:1:1)", "defect": "one added H", "series": "Added H atoms in amorphous In–Ga–Zn oxide (In:Ga:Zn = 3:1:1), from site to site", "method": "Plane-wave PAW DFT in our DFT code, at the one k-point (¼, ¼, ¼) and at the film's own fixed lattice. r²SCAN found the structures, with the middle of a smooth cutoff at 330 eV in the searches and then at 540 eV. HSE06, DD-PBE0 and HISS are single points at those structures, at 510 eV. DD-PBE0 has 1/ε∞ = 0.26 of exact exchange, by the film's calculated ε∞, and HISS is a double range-separated hybrid. An even number of electrons was relaxed without spin, and then tested for a lower magnetic state in r²SCAN, but in the hybrids only at saddles with a narrow gap. \"HSE06, relaxed\" is no single point, but has each structure converged again in HSE06. At each charge DFT relaxed starting structures about the site, and for a full shell that stayed there a learned potential proposed more. The lowest form at the site was taken, which needn't be the lowest in the cell. Where hops were searched, it then settled, step by step, into any lower minimum that it reaches with its electrons kept, either over less than 0.2 eV or, if that minimum is no hop away, by a way no higher than its lowest hop. Values are for the settled form unless they say otherwise. H was searched throughout one sphere, of radius 3.5 Å about an O, so its forms lie at different places. At +1 it's a hydroxyl. At −1 it was searched as H⁻ on metal, and separately as a hydroxyl beside two electrons that metals trap within 4.2 Å of the H, and a level takes the lower of those in each method unless it says otherwise. That second search mostly began by drawing two metals together as the O between them made way. It had no learned potential, hops or settling, so how fast its form arises is unknown, and charge 0 wasn't started from it. A formation energy has the Fermi level at the conduction edge, counts O from ½O₂ and H from ½H₂ at rest, and has Kumagai and Oba's correction for a charge's images. A level (q/q′) is the Fermi level at which those charges tie. Levels are counted from the same method's conduction edge in the perfect cell, with its atoms at rest, so a negative one is in the gap and a positive one in the band. That edge is at Γ, from a 2×2×2 mesh. Electrons that spread over more than a quarter of the atoms are the band's, and give no value. Atoms' shares and charges, lengths and harmonic wavenumbers are r²SCAN's. A free energy adds the ideal gas and three modes for each atom that comes or goes, and no other change in the film's vibrations or edges. To see whether the glass itself had relaxed, each full shell's form was undone, with any missing O put back in the best of up to 25 holes. A form one hop away wasn't, and may include such a gain. It's the end of one of the lowest few hops, and others may end lower. In, Ga and Zn count as bonded to O within 2.65, 2.35 and 2.5 Å, and to H within 2.45, 2.2 and 2.25. A bond to O is broken or made if it passes that by 0.15 Å on both sides. Coordinates are in Å from the O, the vacant site, the H or the middle of two H.", "film's_making": "The film is modelled by 8 cubic, periodic and stoichiometric cells of 168 atoms, with no surface and no hydrogen of their own. A learned potential cooled each from a melt, at 10 K/ps from 1,900 to 700 K, at no pressure. r²SCAN relaxed the cells to zero pressure, though a cube keeps a shear stress of about 1 GPa, and aged them: it put a vacancy (neutral, and +2) or a proton at each O, or a hydride beside each metal atom, relaxed, undid that and relaxed again, and kept any form that was over 0.04 eV lower with no O–O or metal–metal bond. A wider search can still find lower ones. A sputtered or ALD film isn't made so, and its structure may differ.", "known_errors": "At 34 sites r²SCAN's search was repeated with twice the effort and another seed. Of their 60 forms, 49 kept their energy within 0.05 eV. Seven came out lower, by up to 0.4 eV (about 30% of r²SCAN's gap), and four higher, by up to 0.75. Forms in five compositions were relaxed again in cells eight times as large, in r²SCAN at the lower cutoff and with no new search. Some bare vacancies then gave their electrons to the band, and fell by 0.4 to 1.5 eV (30% of r²SCAN's gap or more), so the small cell can hold forms that a film wouldn't. They were all three neutral ones whose filled level lay within 0.3 eV of the conduction edge, three of 13 from there to 0.7, and seven of nine at +1 within 0.6, but none of 13 deeper forms. With electrons kept at the defect, 39 levels moved by 0.05 eV (root mean square; 4% of that gap), and 81 formation energies by 0.06, but 20 others, in which more than five atoms move over 0.5 Å, by 0.18 (15%). At the same structures, 16 r²SCAN levels differed in VASP by 0.04 eV, and 40 formation energies by 0.07 (root mean squares; 3 and 5% of the gap). From each method's conduction edge, 29 levels lay on average 0.57 eV higher in r²SCAN than in the RPA with G₀W₀'s edge, and 0.40 higher in HSE06 (19 and 14% of G₀W₀'s gap). DD-PBE0's and HISS's differed from the RPA's by 2 and 5% of it (root mean squares), though their gaps are 17% wider. Those tests were made before the hydroxyl was searched at −1. With about twice the starts its energy stayed within 0.05 eV at 17 of 24 sites, fell at six, by up to 0.3 eV (about 25% of r²SCAN's gap), and rose at one, by 0.4. A site then also starts from the whole cell's other minima, which lowered about one in eight, by a median of 0.3 eV and up to 1.2. Others may be missed by as much. In cells eight times as large, 20 forms with two electrons trapped beside one H were relaxed again too. Five of the nine whose filled level lay over r²SCAN's conduction edge or within 0.3 eV of it gave them to the band, but none of 11 deeper ones. With their electrons kept, their levels moved by 0.05 eV (root mean square; 3% of r²SCAN's gap). With the hydroxyl, 13 r²SCAN levels differed in VASP by 0.02 eV (2% of the gap), and 11 lay on average 0.57 eV over the RPA's, HSE06's 0.36 over, DD-PBE0's 0.04 under and HISS's 0.06 over (19, 12, 1 and 2% of G₀W₀'s gap). The correction for images puts its whole charge at the H, which by a model of two point charges lowers its level by about 0.02 eV.", "lab_check": "We found no measured thermodynamic level or formation energy of this defect in an amorphous film, so those and their trends with composition are unchecked. r²SCAN and HSE06 make H a shallow donor in crystalline ZnO, In₂O₃ and β-Ga₂O₃, as H or muonium is observed to be, while DD-PBE0 and HISS put its (+1/−1) level 0.3 eV under β-Ga₂O₃'s conduction edge. In dense amorphous InGaZnO₄ each method makes the lowest H⁺ stabler than the lowest H⁻ up to the conduction edge, in all eight cells, and in HSE06 no neutral atom was stable at any of 58 sites, as measured carriers and muons imply. A hydroxyl beside two trapped electrons, which was searched after that check, is stabler than the cell's lowest H⁺ at the edge in one of them in DD-PBE0 and HISS, and in none in r²SCAN or HSE06. With no bar set, H⁻'s filled level there (at the 50 or so sites where it stood out from the valence band) was on average 27% shallower in HSE06 than a measured state that grows with H but may be OH's, and 3 to 6% deeper in HISS and DD-PBE0. Five of hydrogen's harmonic wavenumbers in crystalline ZnO and In₂O₃ were 5.3% from measured ones in r²SCAN (root mean square, with the stretches' anharmonicity taken out), which just misses our bar of 5%. HSE06's gap of amorphous InGaZnO₄ is 21% under measured ones, and DD-PBE0's and HISS's are 8 to 9% over.", "cell": {"atoms": "In42 Ga14 Zn14 O98", "side_Å": 13.01, "film's_density_g/cm³": 6.27}, "site": "cell 1, site 124, an O that was chosen at random, apart from its cell's others", "cell's_gap_eV": {"r²SCAN": 1.2, "HSE06": 2.21, "DD-PBE0": 3.0, "HISS": 3.12, "HSE06, relaxed": 2.32}, "calculated_static_permittivity_in_the_correction": 13.9, "charges": [{"charge": "+1", "starting_structures": "57, of which 9 went to another place or bonding", "hydrogen_is": "a hydroxyl", "hydrogen": [{"nearest_O_Å": 0.977, "next_O_Å": 2.07, "between_those_O_Å": 2.98, "nearest_O's_metals": "Zn at 2.11 Å (4 O), In at 2.26 Å (6 O), In at 2.28 Å (5 O)", "Bader_charge_e": 0.6}], "from_the_chosen_site_Å": 2.21, "film's_change": {"furthest_move": "O by 0.40 Å", "bonds_broken": "1 In–O"}, "atoms_within_3.5_Å_xyz": "H 0.00 0.00 0.00; O -0.49 0.39 0.75; O 0.74 -1.58 -1.11; O 2.35 -0.25 0.82; In 1.27 0.93 2.10; In -2.53 -0.57 0.84; Zn -1.40 2.26 1.09; In -1.02 -1.54 -2.23; O -2.67 -0.31 -1.51; In 2.04 -2.27 0.59; In 3.13 1.04 -0.57", "H's_wavenumbers_cm⁻¹": [3515, 996, 694], "formation_energy_eV": {"r²SCAN": -1.2, "HSE06": -1.08, "DD-PBE0": -0.75, "HISS": -0.8, "HSE06, relaxed": -1.04}, "of_which_the_images'_correction_in_r²SCAN_eV": 0.1, "to_add_for_a_free_energy_eV": {"for its H, against 0.05 bar of H₂": {"100 °C": 0.44, "250 °C": 0.56}}}, {"charge": "0", "searched_without": "any start from the hydroxyl beside trapped electrons, which with one electron may be a form too, and the lowest", "starting_structures": "2, of which 1 trapped their charge elsewhere in the film and 1 gave electrons to the conduction band", "no_form": "r²SCAN found none here, and the hybrids weren't tried."}, {"charge": "−1", "searched_as": "H⁻ on metal", "starting_structures": "45, of which 4 went to another place or bonding and 12 gave electrons to the conduction band", "hydrogen_is": "H on metal", "hydrogen": [{"nearest_O_Å": 2.465, "its_metals": "In at 1.86 Å (5 O), In at 2.12 Å (5 O)", "Bader_charge_e": -0.44}], "from_the_chosen_site_Å": 1.82, "film's_change": {"furthest_move": "Zn by 0.82 Å", "move_over_0.5_Å": "1 Zn and 2 O", "bonds_broken": "1 Zn–O", "bonds_made": "1 Zn–O"}, "atoms_within_3.5_Å_xyz": "H 0.00 0.00 0.00; In -1.57 -0.99 0.07; In 1.38 -1.59 -0.21; O 0.05 -2.01 1.43; O -1.95 0.27 -1.73; O 1.37 -0.57 -2.22; O 2.76 0.09 -0.04; In -0.29 0.78 -2.80; O -1.21 -2.50 -1.48; In 2.43 1.28 1.71; O 1.16 2.27 -2.18; O -1.32 0.74 3.06; O -3.36 0.09 0.71; O 1.65 -0.01 3.07", "H's_wavenumbers_cm⁻¹": [1330, 913, 645], "highest_filled_Kohn–Sham_level_with_over_8%_on_H,_where_near_or_over_the_valence_edge_eV": {"HSE06": -1.85, "DD-PBE0": -2.63, "HISS": -2.68, "HSE06, relaxed": -1.91}, "formation_energy_eV": {"r²SCAN": 1.3, "HSE06": 1.16, "DD-PBE0": 0.81, "HISS": 0.78, "HSE06, relaxed": 1.13}, "of_which_the_images'_correction_in_r²SCAN_eV": 0.11, "to_add_for_a_free_energy_eV": {"for its H, against 0.05 bar of H₂": {"100 °C": 0.29}}}, {"charge": "−1", "searched_as": "a hydroxyl beside two trapped electrons", "starting_structures": "97, of which 60 gave electrons to the conduction band, 4 trapped their charge elsewhere in the film and 6 went to another place or bonding", "hydrogen_is": "a hydroxyl", "hydrogen": [{"nearest_O_Å": 0.973, "next_O_Å": 2.11, "between_those_O_Å": 3.01, "nearest_O's_metals": "Zn at 2.01 Å (4 O), In at 2.13 Å (6 O), In at 2.63 Å (5 O)", "Bader_charge_e": 0.58}], "trapped_electrons": {"of_the_highest_filled_level": "In with 4 O has 21% (and gains 0.59 e), In with 5 O has 15% (and gains 0.43 e)", "closest_of_those_metals": "In–In at 2.81 Å, against 3.27 in the perfect film"}, "from_the_chosen_site_Å": 1.82, "film's_change": {"furthest_move": "O by 1.32 Å", "move_over_0.5_Å": "1 O and 1 Zn", "bonds_broken": "1 In–O and 1 Zn–O", "bonds_made": "1 Zn–O"}, "atoms_within_3.5_Å_xyz": "H 0.00 0.00 0.00; O 0.42 -0.71 -0.52; O -0.57 1.99 0.39; In 2.35 -0.73 0.37; O -2.10 -1.02 1.05; O 1.05 -0.82 2.22; Zn -0.49 -2.41 -1.08; O 2.35 1.32 0.31; In -2.47 1.11 0.35; In -0.73 0.23 -2.70; In -0.70 -2.10 2.12; In 1.18 2.46 1.57; O -1.98 -1.50 -1.94", "H's_wavenumbers_cm⁻¹": [3597, 1008, 520], "trapped_electrons'_Kohn–Sham_level_eV": {"r²SCAN": -0.09, "HSE06": -0.61, "DD-PBE0": -1.32, "HISS": -1.08, "HSE06, relaxed": -0.81}, "formation_energy_eV": {"r²SCAN": 0.65, "HSE06": 0.42, "DD-PBE0": 0.08, "HISS": 0.1, "HSE06, relaxed": 0.39}, "of_which_the_images'_correction_in_r²SCAN_eV": 0.08, "to_add_for_a_free_energy_eV": {"for its H, against 0.05 bar of H₂": {"100 °C": 0.43}}, "relaxed_at_+1,_in_r²SCAN_at_the_lower_cutoff": {"over_the_form_given_at_+1_eV": 0.2, "film's_furthest_atom_from_its_first_place_Å": 0.52}}], "level_(+1/−1)_from_the_conduction_edge_eV": {"r²SCAN": 0.92, "HSE06": 0.75, "DD-PBE0": 0.42, "HISS": 0.45, "HSE06, relaxed": 0.72}, "that_level_with_each_form_at_−1_eV": {"searched as H⁻ on metal": {"r²SCAN": 1.25, "HSE06": 1.12, "DD-PBE0": 0.78, "HISS": 0.79, "HSE06, relaxed": 1.08}, "searched as a hydroxyl beside two trapped electrons": {"r²SCAN": 0.92, "HSE06": 0.75, "DD-PBE0": 0.42, "HISS": 0.45, "HSE06, relaxed": 0.72}}, "stable_charge_at_the_conduction_edge,_before_any_hop": {"r²SCAN": "+1", "HSE06": "+1", "DD-PBE0": "+1", "HISS": "+1", "HSE06, relaxed": "+1"}, "those_methods_agree_on_it": true, "notes": ["In the first form at −1, the film doesn't go back once the defect is undone, but in r²SCAN stays 0.05 eV over where it began.", "In the second form at −1, in r²SCAN, the highest filled level lies over the conduction edge or within 0.3 eV of it, so in a larger cell the band may take its electrons.", "In the second form at −1, the film doesn't go back once the defect is undone, but in r²SCAN stays 0.05 eV over where it began."], "note_on_the_runs": "A run of rough relaxations has up to four, with the time of all and the steps of the longest.", "run_times": ["rough r²SCAN relaxations of a search, in our DFT code, 32 runs (168 to 169 atoms): 60 to 519 s each on 8 vCPUs (AMD EPYC, Intel Xeon).", "relaxations with a learned potential, and not DFT, 2 runs (169 atoms): 6 s each on one shared H100.", "r²SCAN relaxation and single point, in our DFT code, 5 runs (168 to 169 atoms): 165 to 292 s each on 8 vCPUs (AMD EPYC).", "single points in HSE06, DD-PBE0, HISS, with the search for lower states, in our DFT code, 3 runs (168 to 169 atoms): 39 to 65 s each on one H200.", "HSE06 relaxation and single point, in our DFT code, 3 runs (168 to 169 atoms): 21 to 31 s each on one H200.", "r²SCAN force constants by finite differences, in our DFT code, 3 runs (169 atoms): 305 to 515 s each on 8 vCPUs (AMD EPYC).", "the molecule H₂ in each method, in our DFT code (2 atoms): 46 s on one H200.", "rough r²SCAN relaxations of a search, in our DFT code, 27 runs (168 to 169 atoms): 125 to 3,679 s each on 4 vCPUs (AMD EPYC, Intel Xeon).", "single points in HSE06, DD-PBE0, HISS, with the search for lower states, in our DFT code (169 atoms): 55 s on one H100.", "HSE06 relaxation and single point, in our DFT code (169 atoms): 33 s on one H100.", "r²SCAN relaxation and single point, in our DFT code (168 atoms): 18 s on one H200.", "single points in r²SCAN, HSE06, DD-PBE0, HISS, with the search for lower states, in our DFT code (168 atoms): 128 s on one H200.", "single points in HSE06, with the search for lower states, in our DFT code (168 atoms): 41 s on one H200."]}